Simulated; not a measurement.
{"formula": "ZrRhCu", "space_group": "Imm2", "property": "electric field gradients and quadrupole couplings", "method": {"name": "r²SCAN", "program": "dft", "known_error": "In our tests on 74 crystals, 83 quadrupole couplings of various elements lay typically 10% from the measured ones, and within 25% four times in five, though small ones can be far off."}, "notes": ["The gradients are for atoms at rest. Vzz is the tensor's principal value of largest size. A coupling is the size of eQVzz/h, for the isotope's tabulated quadrupole moment Q (Stone, IAEA, INDC(NDS)-0833, 2021)."], "caution": "Some of these results are doubtful; see the notes after them.", "structure": {"cell": {"a": 3.208, "b": 3.522, "c": 8.387}, "sites": [["Zr", "2a", 0, 0, 0], ["Rh", "2a", 0, 0, 0.337], ["Cu", "2a", 0, 0, 0.6729]], "relaxed_in": "r²SCAN", "starting_structure": "a calculated one from the Alexandria database"}, "values": {"sites": {"Zr": {"Vzz_1e21_V_per_m2": 3.19, "asymmetry": 0.71, "isotope": "91Zr", "quadrupole_coupling_size_MHz": 13.6, "highest_NQR_line_MHz": 3.77}, "Rh": {"Vzz_1e21_V_per_m2": -11.4, "asymmetry": 0.32}, "Cu": {"Vzz_1e21_V_per_m2": -2.16, "asymmetry": 0.13, "Vzz_axis": "along c (along its bonds to Rh and Zr)", "isotope": "63Cu", "quadrupole_coupling_size_MHz": 11.5, "highest_NQR_line_MHz": 5.75}}}, "ground_state": {"method": "r²SCAN", "program": "dft", "energy_above_hull_meV_per_atom": 67, "magnetic_order": "none"}, "notes_on_the_results": {"notes": ["By Löwdin's projections, Cu's d orbitals hold 9.69 electrons, and dxy + dx²−y² − (dxz + dyz)/2 − dz² is +0.02, with z along the axis of Vzz. These counts move charge from anions to cations, so they compare only between sites with like neighbours, and to about 0.03 electron. A positive imbalance makes Vzz more positive, but uneven p orbitals, which aren't counted, often outweigh it.", "At Zr and Rh, a coarser mesh of k-points may change the gradient by up to a quarter, or by 0.04 × 10²¹ V/m² where it is small.", "The remaining notes are on the crystal's structure and ground state.", "Another structure of this formula, one from Alexandria in space group Cmcm, lies 58 meV per atom below the crystal."]}, "run_times": {"this_property": ["r²SCAN single point with electric field gradients, 2 runs (3 atoms): 20 s (9,000 k-points) and 63 s (23,328 k-points) on 16 vCPUs (Intel Xeon).", "r²SCAN single point (3 atoms, 4,608 k-points): 61 s on 4 vCPUs (Intel Xeon).", "Together these used 26 vCPU-minutes."]}}